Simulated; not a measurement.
{"formula": "Co3Cr4(PO4)6", "space_group": "P-1", "property": "band gap", "method": {"name": "HSE06, without phonons or spin–orbit coupling", "program": "dft", "known_error": "In our tests on 44 magnetic insulators of 3d metals, HSE06 missed the measured gap, mostly an edge of absorption, by 0.7 eV on average, and was usually too wide."}, "notes": ["Whether the gap is direct is judged in the zone of the magnetic cell, which is twice as large as the crystal's primitive cell and folds its bands.", "Excitations within a partly filled d shell can absorb light far below this gap.", "The remaining notes are on the crystal's structure and ground state.", "r²SCAN+U can choose the wrong magnetic order, or give one to a crystal that really has none."], "structure": {"cell": {"a": 6.296, "b": 7.875, "c": 9.274, "alpha": 105.27, "beta": 108.17, "gamma": 101.89}, "sites": [["Co", "1a", 0, 0, 0], ["Co", "2i", 0.2982, 0.814, 0.2956], ["Cr", "2i", 0.05, 0.7155, 0.5233], ["Cr", "2i", 0.3807, 0.4586, 0.1086], ["P", "2i", 0.0953, 0.5963, 0.8337], ["P", "2i", 0.22, 0.1462, 0.7655], ["P", "2i", 0.3905, 0.2352, 0.3665], ["O", "2i", 0.0083, 0.1847, 0.6544], ["O", "2i", 0.0714, 0.548, 0.6543], ["O", "2i", 0.1212, 0.7925, 0.9171], ["O", "2i", 0.1204, 0.5351, 0.16], ["O", "2i", 0.2076, 0.9467, 0.7028], ["O", "2i", 0.2205, 0.2003, 0.9399], ["O", "2i", 0.2474, 0.2875, 0.4652], ["O", "2i", 0.2657, 0.0374, 0.2373], ["O", "2i", 0.3159, 0.5428, 0.9185], ["O", "2i", 0.3709, 0.7595, 0.5087], ["O", "2i", 0.4459, 0.3699, 0.283], ["O", "2i", 0.4517, 0.2679, 0.7693]], "relaxed_in": "r²SCAN+U (U = 2.3 eV on Co and 1 eV on Cr)", "starting_structure": "a calculated one from the Materials Project"}, "values": {"band_gap_eV": 3.98, "gap_type": "direct", "least_direct_gap_eV": 3.98, "sizes_of_the_largest_moments_within_atomic_spheres_μB": {"Co": 2.63, "Cr": 2.4}}, "ground_state": {"method": "r²SCAN+U", "program": "dft", "energy_above_hull_meV_per_atom": 0, "band_gap_eV": 2.77, "magnetic_order": "antiferromagnetic"}, "run_times": {"this_property": ["HSE06 single point with band energies (74 atoms, 6 k-points, bands at 3 k-points, spin-polarised): 1.7 min on 32 vCPUs (AMD EPYC)."]}}